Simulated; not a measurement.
{"formula": "W5MoCr4", "space_group": "P4/mmm", "property": "magnetic moments under pressure", "method": {"name": "r²SCAN, from cells of slightly less and more volume with the shape and atoms relaxed, at 0 K", "program": "dft", "known_error": "In our tests of r²SCAN on three strongly magnetic metals, the net moment's fall with pressure was within 12% of the measured one in two of them, but three times too small in YFe₂, and in 29 crystals whose d ln m/d ln V was 1 or more, another meta-GGA found no magnetic order in half, and typically differed by a factor of two in the rest."}, "notes": ["The values leave out spin–orbit coupling.", "The remaining notes are on the crystal's structure and ground state.", "r²SCAN puts the magnetic metals Cr, Fe and Co too low in energy beside many of their compounds, so one that has been made can seem unstable, most of all where that element is among its competing phases."], "caution": "The crystal's structure or ground state is in some doubt; see the notes after the results.", "structure": {"cell": {"a": 3.043, "c": 15.219}, "sites": [["W", "1a", 0, 0, 0], ["W", "2g", 0, 0, 0.1964], ["W", "2g", 0, 0, 0.3933], ["Mo", "1d", 0.5, 0.5, 0.5], ["Cr", "2h", 0.5, 0.5, 0.0983], ["Cr", "2h", 0.5, 0.5, 0.2952]], "relaxed_in": "r²SCAN", "starting_structure": "a calculated one from the Alexandria database"}, "values": {"log_moment_slope_with_log_volume": 20.5, "hydrostatic_bulk_modulus_GPa": 292}, "ground_state": {"method": "r²SCAN", "program": "dft", "energy_above_hull_meV_per_atom": 138, "magnetic_order": "ferromagnetic", "kind_of_order_is_decided_in_this_method": false}, "notes_on_the_results": {"notes": ["With 2% less and more volume (steps of 0.02 in ln V), and the shape and atoms relaxed, in the same magnetic order, the pressure changes by +6.10 and −5.57 GPa, which is a bulk modulus of 292 GPa. Each 1% of volume changes a by 0.34% and c by 0.33%.", "The integral of the spin density's size, which is 0.14 μB per atom, changes by −39.37% when squeezed and by +42.46% when stretched, so d ln m/d ln V is 20.46. The net moment changes by −0.110 and +0.097 μB per formula unit.", "The remaining notes are on the crystal's structure and ground state.", "The magnetic order is undecided, since the lowest states are too close to rank with confidence. DFT often gives a metal weak moments that the real one lacks, so this one's may not be real.", "Spin–orbit coupling takes the ground state's largest spin moment from 0.25 to 0.09 μB."]}, "run_times": {"this_property": ["r²SCAN relaxation in a fixed cell, 5 runs (10 atoms, 676 k-points, spin-polarised): from 16 s (1 step) to 49 s (3 steps) on 16 vCPUs, summing to 2.2 min."]}}